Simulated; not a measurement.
{"formula": "CrNi15Al4", "space_group": "P4/mmm", "property": "relaxed structure and formation energy", "method": {"name": "r²SCAN", "program": "dft", "known_error": "On magnetic metals in our tests, it missed measured formation enthalpies by 0.08 eV per atom and volumes by 2% on average. Its competing phases and elements may have used any of our builds. Put on one zero, their energies agreed within 0.13 meV per atom in nine of ten, but about one magnetic run in fifty ended in another state."}, "notes": ["A learned potential took the relaxation's first steps, and DFT finished it. No distortion of lower symmetry was looked for, except any that an order of spins or orbitals brings, so the crystal may be unstable against one.", "The hull is built from a list of measured and predicted phases of these elements, in the same method. Most of those were relaxed by a learned potential and then loosely by DFT, which in a few left the potential's cell as it was.", "In our tests the cohesive energies of 22 transition metals missed by 0.4 eV per atom on average, and a compound carries its elements' errors in proportion.", "The states at the Fermi level are averaged over about 0.1 eV.", "A label such as Ni1 counts that element's sites, in the structure's order.", "The formation energy is relative to antiferromagnetic bcc Cr, ferromagnetic fcc Ni and fcc Al.", "Our list of phases has no other structure of this formula, so none was compared.", "The relaxed crystal is itself among the listed phases, one from the Materials Project.", "r²SCAN puts the magnetic metals Cr, Fe and Co too low in energy beside many of their compounds, so one that has been made can seem unstable, most of all where that element is among its competing phases. In our tests, the formation energies of CoSb, Co₂P, Zr₂Co, HfCo₂, FeGe, FeSi and Cr₃Si lay about 0.1 to 0.2 eV per atom above measured ones, but those of Pt's alloys with Cr or Fe (CrPt₃, FePt, FePt₃ and Fe₃Pt) lay about as far below.", "r²SCAN can give a metal moments that are too large, or that the real one lacks, and can choose the wrong order."], "values": {"formation_energy_eV_per_atom": -0.337, "energy_above_hull_meV_per_atom": 2, "cohesive_energy_eV_per_atom": 4.72, "band_gap_eV": 0.0, "states_at_fermi_level_per_eV_per_atom": 0.63, "unenhanced_sommerfeld_coefficient_mJ_per_K2_per_mol_of_atoms": 1.47, "density_g_per_cm3": 7.9, "volume_Å3_per_atom": 10.94, "magnetic_order": "ferrimagnetic", "kind_of_order_is_decided_in_this_method": true, "net_moment_μB_per_formula_unit": 1.51, "dimensions_of_bonding": 3, "is_polar": false, "nearest_neighbours_Å": {"Cr–Ni": 2.48, "Ni–Al": 2.48, "Ni–Ni": 2.48}, "neighbours": {"Cr": "12 Ni (8 at 2.48 and 4 at 2.49 Å) [cuboctahedron]", "Ni1": "8 Ni at 2.48 Å and 4 Cr at 2.49 Å [cuboctahedron]", "Ni2, Ni3, Ni4 and Ni6": "4 Al at 2.48 to 2.50 Å and 8 Ni at 2.49 to 2.50 Å [cuboctahedron]", "Ni5": "2 Cr at 2.48 Å, 8 Ni (2 at 2.48, 4 at 2.49 and 2 at 2.50 Å) and 2 Al at 2.51 Å [cuboctahedron]", "Al1 and Al2": "12 Ni at 2.48 to 2.51 Å [cuboctahedron]"}, "shortest_distances_of_other_pairs_Å": {"Al–Al": 3.51, "Cr–Cr": 3.52, "Cr–Al": 3.54}, "lowest_mixture_of_other_formulas": [{"formula": "Ni3Al", "space_group": "Pm-3m", "share_of_atoms": 0.8, "formation_energy_eV_per_atom": -0.424, "structure_is_from": "the Materials Project"}, {"formula": "Ni", "share_of_atoms": 0.15}, {"formula": "Cr", "share_of_atoms": 0.05}], "energy_above_that_mixture_meV_per_atom": 2}, "structure": {"cell": {"a": 3.524, "c": 17.619}, "sites": [["Cr", "1a", 0, 0, 0], ["Ni", "1c", 0.5, 0.5, 0], ["Ni", "2e", 0, 0.5, 0.5], ["Ni", "2h", 0.5, 0.5, 0.1994], ["Ni", "2h", 0.5, 0.5, 0.3995], ["Ni", "4i", 0, 0.5, 0.0992], ["Ni", "4i", 0, 0.5, 0.2998], ["Al", "2g", 0, 0, 0.2008], ["Al", "2g", 0, 0, 0.4001]], "relaxed_in": "r²SCAN", "before_relaxation": {"source": "a calculated one from the Materials Project", "space_group": "P4/mmm", "cell": {"a": 3.52, "c": 17.636}, "sites": [["Cr", "1a", 0, 0, 0], ["Ni", "1c", 0.5, 0.5, 0], ["Ni", "2e", 0, 0.5, 0.5], ["Ni", "2h", 0.5, 0.5, 0.1993], ["Ni", "2h", 0.5, 0.5, 0.3993], ["Ni", "4i", 0, 0.5, 0.0991], ["Ni", "4i", 0, 0.5, 0.2996], ["Al", "2g", 0, 0, 0.2007], ["Al", "2g", 0, 0, 0.4]]}}, "run_times": {"relaxation_and_ground_state": ["The learned potential PET-OMat, first guess at the structure, which DFT may not use (20 atoms): 9 s on 4 vCPUs (AMD EPYC).", "r²SCAN single point, 6 runs: from 16 s (20 atoms, 256 k-points, light settings) to 2.0 min (20 atoms, 968 k-points, spin-polarised) on 4 vCPUs, summing to 5.9 min.", "r²SCAN single point, 7 runs (spin-polarised): from 38 s (20 atoms, 256 k-points, light settings) to 5.5 min (80 atoms, 64 k-points, light settings) on 16 vCPUs, summing to 13 min.", "r²SCAN single point, 3 runs (40 atoms, 128 k-points, spin-polarised, light settings): 5 to 11 s each on one H100 GPU, summing to 21 s.", "r²SCAN single point (40 atoms, 128 k-points, spin-polarised, light settings): 72 s on 32 vCPUs (AMD EPYC).", "r²SCAN relaxation (20 atoms, 256 k-points, spin-polarised, 5 steps): 28 s on 16 vCPUs (AMD EPYC).", "r²SCAN relaxation (20 atoms, 256 k-points, spin-polarised, 5 steps): 63 s on 4 vCPUs (AMD EPYC 9R45).", "r²SCAN relaxation, 2 runs (spin-polarised, 4 steps): 6 s (40 atoms, 128 k-points) and 10 s (80 atoms, 56 k-points) on one H100 GPU.", "r²SCAN single point, 2 runs (spin-polarised): 3.1 min (40 atoms, 324 k-points) and 7.6 min (80 atoms, 126 k-points) on 16 vCPUs (Intel Xeon).", "r²SCAN single point with band energies (20 atoms, 968 k-points, bands at 130 k-points, spin-polarised): 69 s on 16 vCPUs (Intel Xeon).", "Together these used 7.9 vCPU-hours and 37 s of an H100."]}}